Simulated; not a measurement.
{"formula": "AgGaTe2", "space_group": "I-42d", "property": "the elastic constants, and the bulk, shear and Young's moduli, in HSE06", "method": {"name": "small strains in HSE06, starting from the crystal as relaxed in HSE06", "program": "dft", "run_in": "HSE06", "as_run": ["The DFT code strained the relaxed crystal in HSE06. Its stresses are corrected for a coarse k-mesh by runs of r²SCAN."], "in_general": "The crystal is relaxed in HSE06, with D3 dispersion if its ground state is in HSE06+D3 or has layers, chains or molecules, and strained slightly along each independent direction, in its magnetic order. Each cell's atoms are relaxed on a coarse k-mesh, and r²SCAN's change of stress on a fine one corrects for that, except in magnetic, correlated or nearly gapless insulators. The moduli are Hill's means at 0 K. The DFT code relaxes the crystal and each strained cell's atoms, and gives the stresses. Our own scripts combine them and fit the constants."}, "notes": ["The DFT code strained the relaxed crystal in HSE06. Its stresses are corrected for a coarse k-mesh by runs of r²SCAN."], "values": {"bulk_modulus_in_HSE06_in_GPa": 44, "shear_modulus_in_HSE06_in_GPa": 18, "Young's_modulus_in_HSE06_in_GPa": 49}, "structure": {"cell": {"a": 6.38, "c": 12.142}, "sites": [["Ag", "4a", 0, 0, 0], ["Ga", "4b", 0, 0, 0.5], ["Te", "8d", 0.2711, 0.25, 0.125]], "relaxed_in": "HSE06", "starting_structure": "a measured one from the Crystallography Open Database"}, "notes_on_the_results": {"notes": ["Elastic constants in GPa (atoms relaxed under strains of about 1%, x along a and y in the plane of a and b): C₁₁ = 61.1, C₁₂ = 35.4, C₁₃ = 36.9, C₃₃ = 58.2, C₄₄ = 24.7, C₆₆ = 25.2.", "A polycrystal, by Hill's mean: bulk modulus 44.3 GPa, shear modulus 18.4 GPa, Young's modulus 48.6 GPa, Poisson's ratio 0.32.", "Held at the hybrid's lattice and not its own, and with its atoms relaxed, r²SCAN gives a bulk modulus of 44.8 GPa and a shear modulus of 17.9 GPa."]}, "run_times": {"this_calculation": ["r²SCAN relaxation in a fixed cell for the elastic constants, 5 runs (8 atoms, 200 k-points): from 19 s (3 steps) to 90 s (5 steps) on 16 vCPUs, summing to 4.0 min.", "HSE06 relaxation in a fixed cell for the elastic constants, 4 runs (8 atoms, 32 k-points, 3 steps): 95 s to 4.4 min each on 16 vCPUs, summing to 12 min.", "r²SCAN single point for the elastic constants, 8 runs (8 atoms): from 5 s (32 k-points) to 20 s (200 k-points) on 4 vCPUs (AMD EPYC), summing to 92 s.", "Together these used 4.3 vCPU-hours."]}}